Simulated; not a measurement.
{"formula": "FeCo4Zn", "space_group": "Cmmm", "property": "Bader charges", "method": {"name": "r²SCAN, with Bader's analysis of the density", "program": "our DFT code", "known_error": "In our tests on over 100 crystals, our DFT code's and VASP's mean charges of an element differed by 0.01 e in the median, and by about 0.3 e at most, in perchlorates, where our DFT code's match a calculation with all the electrons."}, "notes": ["A Bader charge is not an oxidation state: in a salt it's usually smaller, and in an alloy it also counts how the atoms share the space.", "Our own script averages the atoms' charges, and gives any maximum of the density on a bond between two like atoms of a non-metal or metalloid to those atoms.", "Electrons between the atoms, as in an electride, count as an atom's unless the density has a maximum there.", "The remaining notes are on the crystal's structure and ground state.", "r²SCAN puts the magnetic metals Cr, Fe and Co too low in energy beside many of their compounds, so one that has been made can seem unstable, most of all where that element is among its competing phases.", "r²SCAN can give a metal moments that are too large, or that the real one lacks, and can choose the wrong order."], "caution": "The crystal's structure or ground state is in some doubt; see the notes after the results.", "structure": {"cell": {"a": 3.987, "b": 8.603, "c": 3.984}, "sites": [["Fe", "2a", 0, 0, 0], ["Co", "4i", 0, 0.3286, 0], ["Co", "4j", 0, 0.175, 0.5], ["Zn", "2c", 0.5, 0, 0.5]], "relaxed_in": "r²SCAN", "starting_structure": "a calculated one from the Alexandria database"}, "values": {"mean_charges_e": {"Fe": 0.26, "Co": -0.09, "Zn": 0.11}, "mean_basin_volumes_Å3": {"Fe": 11.2, "Co": 11.5, "Zn": 11.2}}, "ground_state": {"method": "r²SCAN", "program": "our DFT code", "energy_above_hull_meV_per_atom": 41, "magnetic_order": "ferromagnetic"}, "notes_on_the_results": {"notes": ["The remaining notes are on the crystal's structure and ground state.", "The crystal's relaxation moved far from the starting structure."]}, "run_times": {"this_property": ["Our DFT code, r²SCAN single point with Bader charges (6 atoms, 1,400 k-points, spin-polarised): 1.8 min on 4 vCPUs (AMD EPYC)."]}}